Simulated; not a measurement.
{"formula": "La2Ni2In", "space_group": "P4/mbm", "property": "core-level binding energy in X-ray photoemission", "of": {"line": "Ni 2p3/2"}, "method": {"name": "HSE06 without the valence electrons' spin–orbit coupling, with a core electron lifted to the Fermi level on one atom in a supercell of 40 atoms, and the valence electrons relaxed (ΔSCF)", "program": "dft", "known_error": "In our tests without moments, this calculation in HSE06 put 15 measured lines of elements past Ti too low by 0.4 to 2.8 eV, so only differences between one element's crystals should be set against measurements."}, "notes": ["The energies are the calculation's own, with no measured line to set their scale. In the supercell, the DFT code's search for a lower state of the electrons was off. Satellites, vibrations and surfaces are left out.", "The remaining notes are on the crystal's structure and ground state.", "A real form can lie above another if it is made at high pressure or temperature. DFT can also misrank two forms, as r²SCAN puts rutile above anatase, and hcp Co above bcc."], "structure": {"cell": {"a": 7.615, "c": 3.889}, "sites": [["La", "4g", 0.178, 0.678, 0], ["Ni", "4h", 0.3835, 0.8835, 0.5], ["In", "2b", 0, 0, 0.5]], "relaxed_in": "r²SCAN", "starting_structure": "a calculated one from the Materials Project"}, "values": {"binding_energy_from_the_fermi_level_eV": 849.94, "counted_from": "the Fermi level"}, "ground_state": {"method": "r²SCAN", "program": "dft", "energy_above_hull_meV_per_atom": 16, "magnetic_order": "none"}, "notes_on_the_results": {"notes": ["The same calculation in plain r²SCAN gives 855.44 eV. Part of that difference is the core's own, and alike in all of the element's crystals.", "The remaining notes are on the crystal's structure and ground state.", "The crystal lies 16 meV per atom above another structure of this formula, one built by analogy with a form of Sm₂Ni₂In, in space group Cmmm."]}, "run_times": {"this_property": ["HSE06 single point (10 atoms, 108 k-points): 37 s on 16 vCPUs (AMD EPYC).", "HSE06 ΔSCF core-level binding energy from a ground state and a spin-polarised core-hole run (40 atoms, 3×3×3 k-mesh): 40 min on 32 vCPUs (Intel Xeon).", "r²SCAN single point (10 atoms, 108 k-points): 13 s on 4 vCPUs (AMD EPYC).", "r²SCAN ΔSCF core-level binding energy from a ground state and a spin-polarised core-hole run (40 atoms, 3×3×3 k-mesh): 3.1 min on 16 vCPUs (AMD EPYC).", "Together these used 22 vCPU-hours."]}}